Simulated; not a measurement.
{"formula": "KFeZrS3", "space_group": "Cmcm", "property": "orbital make-up of the electronic states", "method": {"name": "r²SCAN, with Löwdin's projections of the states", "program": "our DFT code", "known_error": "In our tests on 61 crystals, our DFT code and VASP agreed within 0.05 eV on a centre and 1 point on a share nine times in ten, but another choice of orbitals often changes a share by 10 to 60% of itself, and typically moves a centre by 0.1 eV, or by 0.3 for an early metal's d and 0.7 for a metal's p."}, "notes": ["Our DFT code projects the states on free atoms' orbitals, made orthogonal by Löwdin's method, and our own script averages over energy, so counts and shares are approximate.", "A shell's centre is the mean energy of the middle 80% of its filled states, over all its element's atoms, and its marks are the means around their 10% and 90% points. Its count includes its share of the bonds, so a formally empty shell has one too.", "Energies are from the Fermi level, and states are counted down to −12 eV, or −17 for K 3p, Zr 4d and S 3p. A shell may have gaps between its marks, so its centre is a mean and needn't be a level. Weight in a distant band can pull a mark far out, and the centre too.", "Densities of states are of both spins, and are converged to about 5%, except beside narrow peaks and in dips. Those at the Fermi level are averaged over about 0.1 eV, so beside a steep edge they take in its tail.", "The empty d shell of K isn't projected on, though those of Ca, Sr and Ba are. So the other atoms' figures take in part of that weight, and can read up to about a fifth higher than they would beside one of those three.", "The rest of the states lies in shells that aren't named, such as most elements' outer s, or in no orbital, as between the atoms. Most metals' empty p shells aren't projected on, so their neighbours' counts and shares take in part of that weight.", "The remaining notes are on the crystal's structure and ground state.", "Without a U, r²SCAN can turn an insulating sulfide or selenide with moments into a metal, as r²SCAN did GaV₄S₈ in our tests, though most such metals had no gap in HSE06 either.", "r²SCAN can give a metal moments that are too large, or that the real one lacks, and can choose the wrong order."], "caution": "The crystal's structure or ground state is in some doubt; see the notes after the results.", "structure": {"cell": {"a": 3.75, "b": 14.321, "c": 9.773}, "sites": [["K", "4c", 0, 0.2554, 0.25], ["Fe", "4c", 0, 0.5297, 0.25], ["Zr", "4a", 0, 0, 0], ["S", "4c", 0, 0.9319, 0.25], ["S", "8f", 0, 0.3799, 0.5574]], "relaxed_in": "r²SCAN", "starting_structure": "a calculated one from the Alexandria database"}, "values": {"filled_shells": {"K 3p": {"electrons_per_atom": 6.0, "centre_eV": -14.77, "lower_mark_eV": -15.0, "upper_mark_eV": -14.3}, "Fe 3d": {"electrons_per_atom": 6.6, "centre_eV": -2.93, "lower_mark_eV": -5.1, "upper_mark_eV": -0.5}, "Zr 4d": {"electrons_per_atom": 2.8, "centre_eV": null, "lower_mark_eV": null, "upper_mark_eV": -0.8}, "S 3p": {"electrons_per_atom": 4.8, "centre_eV": -4.08, "lower_mark_eV": -5.6, "upper_mark_eV": -2.0}}, "states_at_the_fermi_level_per_eV_per_atom": 0.25, "mean_states_per_eV_per_atom_in_ranges_from_the_fermi_level": {"−1.5 to 0 eV": 0.33, "−0.3 to 0 eV": 0.36, "0 to 0.3 eV": 0.25, "0 to 1.5 eV": 0.42}, "shares_at_the_fermi_level_percent": {"Fe 3d": 72, "Zr 4d": 13, "S 3p": 10, "the rest": 5}, "states_at_the_fermi_level_per_eV_per_atom_of_its_element": {"Fe 3d": 1.06, "Zr 4d": 0.19, "S 3p": 0.048}}, "ground_state": {"method": "r²SCAN", "program": "our DFT code", "energy_above_hull_meV_per_atom": 0, "magnetic_order": "ferromagnetic", "kind_of_order_is_decided_in_this_method": false}, "notes_on_the_results": {"notes": ["Part of Zr 4d lies far down, among the s bands, which pull its lower mark down to −10.3 eV, and can pull its centre too, which comes out at −4.04 eV, so neither is given as a value.", "Within 1.5 eV of the Fermi level the density of states, per eV and atom and averaged over about 0.1 eV, is highest (0.78) at +1.40 eV. Within 1.5 eV of the Fermi level it is lowest (0.19) at −0.70 eV.", "The remaining notes are on the crystal's structure and ground state.", "The magnetic order is undecided, since the lowest states are too close to rank with confidence."]}, "run_times": {"this_property": ["Our DFT code, r²SCAN single point with density of states (12 atoms, 400 k-points, 2,268-point k-mesh for the density of states, spin-polarised): 3.2 min on 16 vCPUs (Intel Xeon)."]}}